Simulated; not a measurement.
{"formula": "Na2FeSnF6", "space_group": "P1", "property": "refractive index and optical absorption", "method": {"name": "r²SCAN+U by independent particles, moved to HSE06's gap, without excitons, local fields, phonons or spin–orbit coupling", "program": "dft", "known_error": "We have no test on magnets, and in our tests on 54 other crystals with direct gaps over 1.2 eV, it missed the refractive index measured below the gap by 3% on average."}, "notes": ["In a magnet one shift for all transitions is crude, and those within an ion's own shell, which colour many such crystals, are missing.", "The onsets share the error of HSE06's gap. In our tests on 44 magnetic insulators of 3d metals, HSE06 missed the measured gap, mostly an edge of absorption, by 0.7 eV on average, and was usually too wide.", "Coordinates of k are in the reciprocal axes of the conventional cell.", "The remaining notes are on the crystal's structure and ground state.", "In our tests on five chlorides and bromides, the gap in r²SCAN with a U was up to 1.5 eV too narrow. We have tested no fluoride, whose gap may be several eV too narrow.", "r²SCAN+U can choose the wrong magnetic order, or give one to a crystal that really has none.", "With a U, an order of the d orbitals can distort a crystal far more than it really does."], "caution": "The crystal's structure or ground state is in some doubt; see the notes after the results.", "values": {"refractive_index_at_long_wavelengths": 1.64, "electronic_permittivity": 2.68, "refractive_index_at_589_nm": 1.68, "refractive_index_at_589_nm_by_polarisation": {"at 50° from a": 1.67, "at 21° from b": 1.67, "nearly perpendicular to the ab plane": 1.69}, "birefringence_at_long_wavelengths": 0.015, "birefringence_at_589_nm": 0.025, "abbe_number": 22, "onset_of_direct_absorption_at_1_per_μm_eV": 3.98, "onset_above_band_gap_eV": 0.55, "onset_of_direct_absorption_at_10_per_μm_eV": 4.69, "direct_absorption_at_589_nm_per_μm": 0, "efficiency_of_an_ideal_solar_cell_0.5_μm_thick_by_direct_absorption_percent": 0.2}, "structure": {"cell": {"a": 5.779, "b": 5.784, "c": 5.852, "alpha": 60.68, "beta": 61.03, "gamma": 60.22}, "sites": [["Na", "1a", 0, 0, 0], ["Na", "1a", 0.4935, 0.4889, 0.5208], ["Fe", "1a", 0.7873, 0.7859, 0.6427], ["Sn", "1a", 0.2754, 0.2688, 0.1848], ["F", "1a", 0.0482, 0.6684, 0.8486], ["F", "1a", 0.1685, 0.6165, 0.3487], ["F", "1a", 0.4185, 0.0628, 0.8529], ["F", "1a", 0.6241, 0.8525, 0.3672], ["F", "1a", 0.6508, 0.4174, 0.86], ["F", "1a", 0.8549, 0.1653, 0.3514]], "relaxed_in": "r²SCAN+U (U = 2.5 eV on Fe)", "starting_structure": "a calculated one from the Alexandria database"}, "ground_state": {"method": "r²SCAN+U", "program": "dft", "energy_above_hull_meV_per_atom": 86, "magnetic_order": "ferromagnetic", "kind_of_order_is_decided_in_this_method": false}, "notes_on_the_results": {"notes": ["Every transition is moved up by 0.52 eV, which makes the least direct gap 3.57 eV, as in HSE06. The band gap in HSE06 is 3.42 eV, and without a phonon or the flip of a spin nothing is absorbed between the two.", "The transition across r²SCAN+U's least direct gap, at the zone-boundary point k = (0, 0, 0.5), is weak: its Kane energy 2|p|²/m is 0.05 eV, as a mean over polarisations. The first transition at that point whose mean Kane energy is 1 eV or more lies 0.85 eV higher.", "Direct absorption that is under 1 per μm, but can still matter in a thick piece, begins at the least direct gap of 3.57 eV.", "Some polarisation reaches 1 per μm at 3.92 eV, and each has done so by 4.20 eV. But they don't all reach it at once until 4.60 eV.", "Up to 11 eV, the mean ε₂, smoothed by 0.1 eV, has peaks of 3.1 at 5.1 eV and 1.9 at 8.6 eV.", "The remaining notes are on the crystal's structure and ground state.", "The crystal's relaxation began in space group R3 with 10 atoms in the primitive cell, and didn't keep that symmetry.", "The magnetic order is undecided, since the lowest states are too close to rank with confidence.", "The gap depends on the order: in r²SCAN+U and on the same k-points, another state, with opposed spins and no net moment, has a gap that is 0.09 eV wider."]}, "run_times": {"this_property": ["HSE06 single point with band energies (10 atoms, 60 k-points, bands at 7 k-points, spin-polarised): 46 s on 16 vCPUs (Intel Xeon).", "r²SCAN+U single point with independent-particle optics (10 atoms, 360 k-points, 180-point k-mesh for the optics, 83 bands, k·p interpolation between the k-points, spin-polarised): 83 s on 16 vCPUs (Intel Xeon).", "r²SCAN+U single point with independent-particle optics (10 atoms, 360 k-points, 1 k-point for the optics, 22 empty bands, spin-polarised): 2.3 min on 16 vCPUs (Intel Xeon).", "Together these used 71 vCPU-minutes."]}}